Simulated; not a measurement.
{"formula": "C6H11N3", "space_group": "C2/c", "property": "point defect", "of": {"defect": "N vacancy", "site": ["N", "8f", 0.2185, 0.0318, 0.0621]}, "method": {"name": "DD-RSH-CAM supercell at one k-point, with the atoms held where r²SCAN+rVV10 left them after a search in PBEsol, and corrected for its size", "program": "VASP 6.6.1, with our DFT code for the band gap and the permittivities, and pydefect 0.10.1 for the correction", "known_error": "Seven anion vacancies' levels were 0.2 eV from measured ones on average."}, "notes": ["Only the nearest neighbours are listed, so longer bonds may be left out.", "The remaining notes are on the crystal's structure and ground state.", "In a crystal of molecules, the gap in r²SCAN+rVV10 was typically 35 to 45% narrower than by G₀W₀ in our tests."], "caution": "Some of these results are doubtful; see the notes after them.", "values": {"host_band_gap_eV": 7.54, "stable_charges": [1, -1], "further_charges_may_be_stable": true, "transition_levels": [{"charges": "+1/-1", "above_valence_band_eV": 4.73, "below_conduction_band_eV": 2.81}]}, "structure": {"cell": {"a": 18.629, "b": 7.373, "c": 9.602, "beta": 101.21}, "sites": [["C", "8f", 0.049, 0.2235, 0.0972], ["C", "8f", 0.0766, 0.3555, -0.0039], ["C", "8f", 0.1001, 0.0807, 0.6864], ["C", "8f", 0.1586, 0.1373, 0.0509], ["C", "8f", 0.1558, 0.2173, 0.6544], ["C", "8f", 0.2286, 0.1232, 0.6586], ["H", "8f", 0.0089, 0.1883, 0.4318], ["H", "8f", 0.0447, 0.3409, 0.8872], ["H", "8f", 0.0459, 0.1421, 0.6764], ["H", "8f", 0.0605, 0.2759, 0.207], ["H", "8f", 0.072, 0.4965, 0.0274], ["H", "8f", 0.1162, 0.0299, 0.7958], ["H", "8f", 0.137, 0.2745, 0.5484], ["H", "8f", 0.1619, 0.3268, 0.7321], ["H", "8f", 0.2321, 0.2841, 0.3751], ["H", "8f", 0.2481, 0.4186, 0.2321], ["H", "8f", 0.2653, 0.0922, 0.0396], ["N", "8f", 0.0951, 0.067, 0.0851], ["N", "8f", 0.1529, 0.3031, 0.002], ["N", "8f", 0.2185, 0.0318, 0.0621]], "relaxed_in": "r²SCAN+rVV10", "starting_structure": "a measured one from the Crystallography Open Database"}, "ground_state": {"method": "r²SCAN+rVV10", "program": "our DFT code", "energy_above_hull_meV_per_atom": 141, "magnetic_order": "none"}, "notes_on_the_results": {"notes": ["Charges from +3 to −1 were calculated, in a supercell of 160 atoms whose images lie 10.0 Å apart. There, at one mean-value k-point, away from Γ, VASP relaxed ten defect structures with PBEsol, and then, with r²SCAN+rVV10, the best at each charge that the defect held. A relaxation stops, often at its first step in the second functional, once it is predicted to gain under 4 meV more in the first or 8 meV in the second, and that gain is counted. One that runs out of steps may have up to 50 meV left. The size correction (after Kumagai and Oba) uses a static permittivity of 2.9 to 3.5 by axis. Of three sites it is on the one that is lowest at a charge of +1, by 0.77 and 1.40 eV in PBEsol. Its other charges were started only there, and on another site its levels may differ.", "VASP then ran DD-RSH-CAM on three of the defect's structures and on the perfect cell, with the atoms held. Those are the states that were stable in r²SCAN or might become so, and the hybrid hasn't tested any other charge. The valence-band top is the perfect cell's highest level, moved by r²SCAN's step from its k-point to the true top, and the gap of 7.5 eV is DD-RSH-CAM's by our DFT code. DD-RSH-CAM's share of exact exchange falls from 100% at short range to 39% at long range, which is the inverse of the crystal's electronic permittivity, and is half way between at 0.4 Å.", "As the Fermi level rises through the gap, the defect's charge goes from +1 to −1. (+1/−1) lies 4.73 eV above the valence-band top and 2.81 eV below the conduction-band bottom. It takes more than one electron at once, but there the charge 0 lies 0.01 eV higher, so near that a negative U isn't shown.", "Counting from the valence-band top, the study from r²SCAN+rVV10's energies, in HSE06's gap of 5.4 eV, has (+1/−1) at 3.06 eV. That puts (+1/−1) 2.31 eV below HSE06's conduction-band bottom.", "At a charge of +1, one H atom nearby moves 1.4 Å towards the site, and then has 1 C at 1.09 Å, while 3 other H atoms move 0.8 to 1.0 Å, and 4 atoms have between them formed 1 H–N bond of 1.01 Å and 1 C–C bond of 1.50 Å. At a charge of −1, one H atom nearby moves 1.2 Å, and then has 1 C at 1.09 Å, while one other H atom moves 0.6 Å away from the site.", "At a charge of 0, DD-RSH-CAM leaves a force of 1.5 eV/Å, net of any in the perfect cell, on an atom of a localised state that misses being stable by 0.01 eV, so that state might gain up to some tenths of an eV by relaxing.", "The remaining notes are on the crystal's structure and ground state.", "Its volume ends 6% smaller than in the measured structure from which it began. The calculation leaves out thermal and zero-point expansion."]}, "run_times": {"this_property": ["Our DFT code, r²SCAN DFPT permittivity and Born charges with their ground state (80 atoms, 15 k-points, further k-points of its own for the field's response): 17 s on 16 vCPUs (AMD EPYC).", "Our DFT code, RPA@r²SCAN dielectric matrix at one q-point with its ground state (80 atoms, 3 k-points, 2,699 empty bands, 100 eV screening cutoff): 4.8 min on 16 vCPUs (Intel Xeon).", "Our DFT code, DD-RSH-CAM single point (80 atoms, 9 k-points): 2.8 min on 16 vCPUs (Intel Xeon).", "Our DFT code, DD-RSH-CAM's screened stand-in single point with band energies (80 atoms, 9 k-points, bands at 3 k-points): 7.4 min on 16 vCPUs (Intel Xeon).", "Our DFT code, r²SCAN single point, 2 runs (80 atoms): 8 s (15 k-points) and 40 s (72 k-points) on 16 vCPUs (Intel Xeon).", "Our DFT code, r²SCAN single point with band energies, 3 runs (80 atoms): from 11 s (15 k-points, bands at 16 k-points) to 25 s (15 k-points, bands at 51 k-points) on 16 vCPUs, summing to 54 s.", "Our DFT code, HSE06 single point with band energies (80 atoms, 9 k-points, bands at 2 k-points): 4.7 min on 16 vCPUs (Intel Xeon).", "Our DFT code, r²SCAN DFPT Γ-point phonons, permittivity and Born charges with their ground state (80 atoms, 15 k-points, further k-points of its own for the field's response): 3.6 min on 16 vCPUs (Intel Xeon).", "pydefect, finite-size charge corrections, 11 runs: 2 to 3 s each on 4 vCPUs, summing to 26 s.", "Its runs, timed or not, include those on the perfect crystal, and the semilocal search for the defect's structures."]}}